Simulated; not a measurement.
{"formula": "LiAcOBr2", "space_group": "P4/nmm", "property": "electric field gradients and quadrupole couplings", "method": {"name": "r²SCAN", "program": "dft", "known_error": "In our tests on 74 crystals, 83 quadrupole couplings of various elements lay typically 10% from the measured ones, and within 25% four times in five, though small ones can be far off."}, "notes": ["The gradients are for atoms at rest. Vzz is the tensor's principal value of largest size. A coupling is the size of eQVzz/h, for the isotope's tabulated quadrupole moment Q (Stone, IAEA, INDC(NDS)-0833, 2021). A site's number counts its element's sites in the structure's order.", "We haven't compared a gradient at Ac with measurement, so the known error doesn't cover it.", "The values leave out spin–orbit coupling.", "The remaining notes are on the crystal's structure and ground state.", "The gap in r²SCAN is typically 20 to 30% too narrow, by our tests.", "With spin–orbit coupling a gap in r²SCAN is usually too narrow, so it needn't be nearer the real one than the gap without."], "structure": {"origin_choice": 2, "cell": {"a": 4.229, "c": 13.166}, "sites": [["Li", "2c", 0.25, 0.25, 0.4123], ["Ac", "2c", 0.25, 0.25, 0.9025], ["O", "2a", 0.75, 0.25, 0], ["Br", "2c", 0.25, 0.25, 0.2129], ["Br", "2c", 0.25, 0.25, 0.6046]], "relaxed_in": "r²SCAN", "starting_structure": "a calculated one from the Alexandria database"}, "values": {"sites": {"Li": {"Vzz_1e21_V_per_m2": -0.085, "asymmetry": 0.0, "isotope": "7Li", "quadrupole_coupling_size_MHz": 0.082, "highest_NQR_line_MHz": 0.041}, "Ac": {"Vzz_1e21_V_per_m2": 21.9, "asymmetry": 0.0}, "O": {"Vzz_1e21_V_per_m2": 0.46, "asymmetry": 0.0, "isotope": "17O", "quadrupole_coupling_size_MHz": 0.283, "highest_NQR_line_MHz": 0.085}, "Br1": {"Vzz_1e21_V_per_m2": -2.23, "asymmetry": 0.0, "Vzz_axis": "along c (towards a neighbouring Li)", "isotope": "79Br", "quadrupole_coupling_size_MHz": 16.7, "highest_NQR_line_MHz": 8.33}, "Br2": {"Vzz_1e21_V_per_m2": 1.58, "asymmetry": 0.0, "Vzz_axis": "along c (towards a neighbouring Li)", "isotope": "79Br", "quadrupole_coupling_size_MHz": 11.8, "highest_NQR_line_MHz": 5.9}}}, "ground_state": {"method": "r²SCAN", "program": "dft", "energy_above_hull_meV_per_atom": 33, "magnetic_order": "none"}, "notes_on_the_results": {"notes": ["By Löwdin's projections, Br1's p orbital along the axis of Vzz holds 1.82 electrons, and the two across it 1.78 each on average; Br2's p orbital along the axis of Vzz holds 1.88 electrons, and the two across it 1.91 each on average. These counts move charge from anions to cations, so they compare only between sites with like neighbours, and to about 0.03 electron. In our tests an imbalance of under 0.2 electron followed the gradient poorly."]}, "run_times": {"this_property": ["r²SCAN single point with electric field gradients (10 atoms, 243 k-points): 13 s on 4 vCPUs (Intel Xeon).", "r²SCAN single point (10 atoms, 243 k-points): 15 s on 4 vCPUs (Intel Xeon).", "Together these used 1.9 vCPU-minutes."]}}